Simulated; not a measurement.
{"formula": "Zn2VO4", "space_group": "Imma", "property": "magnetic ground state among collinear orders", "method": {"name": "r²SCAN+U (U = 1 eV on V)", "program": "dft", "known_error": "On oxides and halides with a U in our tests, it told rightly whether a magnet has a net moment or is an antiferromagnet in 158 of 184, missed measured ordered moments by 0.3 μB on average, and gave an order to 10 of 11 that really have none."}, "notes": ["The moments are spins alone, and a site's is that within a sphere whose radius is about 0.4 of its atom's shortest bond.", "A U can give moments to a compound with one d electron that really has none, as it does the metal SrVO₃, and VO₂, whose ions really pair."], "caution": "Some of these results are doubtful; see the notes after them.", "structure": {"cell": {"a": 5.928, "b": 5.934, "c": 8.406}, "sites": [["Zn", "4a", 0, 0, 0], ["Zn", "4e", 0, 0.25, 0.6174], ["V", "4c", 0.25, 0.25, 0.25], ["O", "8h", 0, 0.0259, 0.2534], ["O", "8i", 0.2388, 0.25, 0.0271]], "relaxed_in": "r²SCAN+U (U = 1 eV on V)", "starting_structure": "a calculated one from the Materials Project"}, "values": {"magnetic_order": "antiferromagnetic", "kind_of_order_is_decided_in_this_method": true, "net_moment_μB_per_formula_unit": 0.0, "site_moments_μB": {"V": [0.8, -0.8]}, "list_of_orders": [{"order": "the ground state's order (spins opposed in all of the V–V pairs at 2.99 Å, half at 5.13 Å, all at 5.92 Å and half at 5.94 Å)", "energy_meV_per_magnetic_atom": -4.1}, {"order": "spins opposed in all of the V–V pairs at 2.99 Å, none at 5.13 Å, none at 5.92 Å and all at 5.94 Å", "energy_meV_per_magnetic_atom": -3.5}, {"order": "spins opposed in all of the V–V pairs at 2.99 Å, all at 5.13 Å, none at 5.92 Å and none at 5.94 Å", "energy_meV_per_magnetic_atom": -3.4}, {"order": "spins opposed in half of the V–V pairs at 2.99 Å, half at 5.13 Å, all at 5.92 Å and half at 5.94 Å", "energy_meV_per_magnetic_atom": -3.0}, {"order": "parallel spins", "energy_meV_per_magnetic_atom": 0}]}, "ground_state": {"method": "r²SCAN+U", "program": "dft", "energy_above_hull_meV_per_atom": 20}, "notes_on_the_results": {"notes": ["By their coarse meshes of k-points, the list's energies can be several meV off.", "Spins are opposed in all of the V–V pairs at 2.96 Å.", "This is the lowest state found from nine collinear starts. The list's distances and energies, per V, are from rougher runs with fewer k-points, on the structure relaxed from parallel spins. With the two compared states relaxed and with the full k-points, this state lies 7.4 meV per V below parallel spins. The list leaves out further states, from −2.2 up.", "The electrons with a U may settle in several states, and this is the lowest that a search found in this cell."]}}